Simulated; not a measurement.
{"step": "cyclo[C(CC)CHCHC(CH)CHCH]* + O* → cyclo[C(C)CHCHC(CC)CHCH]* + OH*", "face": "Ru(0001)", "about": "Part of a network of reactions for the thermal atomic layer deposition of Ru on itself. The slab was cut from the crystal at rev-vdW-DF2's lattice (a = 2.711, c = 4.276 Å), and is 6.4 Å thick, with its lowest 50% of atoms held. In rev-vdW-DF2's tests of this slab with Cl, CO and an adatom, a finer k-mesh than the energies' moved an energy of adsorption by up to 0.01 eV (0.5%), a wider cell (where the site was the same) by 0.01 eV (0.6%), and more held layers by 0.07 eV (3.3%), where the percentages are of those energies' mean size.", "method": "Plane-wave PAW DFT in our DFT code. rev-vdW-DF2 made the structures and vibrations, from starts that learned potentials proposed, and r²SCAN+rVV10, optB88-vdW and RPBE are single points on those structures. optB88-vdW is close kin to rev-vdW-DF2, so their agreement shows little, and RPBE has no dispersion, so it binds large fragments too weakly. A star marks what is adsorbed. Each fragment is alone in its cell on a clean face, where a film that grows is crowded and rough. Energies are electronic, with no zero-point energy unless they say so. The slab is Ru100, with its lowest 50 atoms held, in a cell of 1.59 nm² by 22.5 Å, with a dipole correction. Its k-mesh is 2×2 shifted for structures and 3×3 shifted for energies, which are extrapolated from a Gaussian smearing of 0.2 eV. Each energy had a search for lower electronic states. rev-vdW-DF2's also tested for a magnet, and the other methods have spin only where it found one. Wavenumbers are with the slab held still, so by the reduced mass the stretch of a bond to one of its atoms is too low, by up to about half where that atom is much the lighter. Reactants and products are each at their lowest found, and apart, from runs that aren't among those timed here. Atoms count as bonded within 1.22 times the sum of their covalent radii plus 0.1 Å, and hollows of different stacking aren't told apart.", "search": "The learned potential PET-MAD began 18 scans and 40 guesses with the bonds half made, and refined the lowest, which it also tried at 24 other places. Another learned potential climbed from 32 copies of the lowest tops. DFT tried 3 of the lowest paths, and a lower one may exist. Moves between sites and conformers are taken to be faster than the step. One calculator jumped between all these structures, which is the likely cause of any warning on its trajectory's energy.", "known_errors": ["Against 15 barriers of small molecules on Ru, Rh, Ir and NiAl, derived from measurements (three are those of functionals that match molecular beams, one of them RPBE), the mean absolute error was 0.41 eV (46% of the mean size) in rev-vdW-DF2, 0.50 (55%) in r²SCAN+rVV10, 0.35 (39%) in optB88-vdW and 0.16 (18%) in RPBE. On average rev-vdW-DF2 put the 7 from the gas 0.56 eV (77%) too low, the 5 splittings on the surface 0.29 eV (31%) too low and the 3 recombinations 0.28 eV (22%) too high. In rev-vdW-DF2, 29 differences between them of over 0.2 eV (0.87 on average) were 58% off, and 86% had the right sign. So rev-vdW-DF2 missed our pass mark (0.2 eV and 25%, with differences under 50% off and 85% right in sign). RPBE met it. Trends between faces are barely tested. No measured case had a halogen, a precursor or a large ligand, or was on Mo or a silicide.", "A random 162 steps were searched again on PET-MAD alone, about three times as hard and from another seed. In rev-vdW-DF2 its top was over 0.1 eV lower (about 14% of a typical barrier) in 24, and that much higher in 11. Only 10 of the lower ones were converged saddles that lead to the products, and those were at most 0.5 eV lower.", "As a test of the program alone, VASP made r²SCAN+rVV10 single points on the same structures for 1099 steps of smaller fragments without spin. Its barriers differed from our DFT code's by a mean 0.004 eV (0.6% of their mean size), and by at most 0.03."], "outcome": "The top is a saddle that was converged on DFT's forces, with a negative curvature along its mode. DFT relaxations from its two sides gave the structures before and after it. Those could stop at 0.05 eV/Å, so either may be a shelf and no true minimum.", "top_above_the_reactants_eV": {"rev-vdW-DF2": 1.51, "r²SCAN+rVV10": 1.66, "optB88-vdW": 1.57, "RPBE": 1.51, "range": "0.15 eV, 10% of their mean size (0.15 eV without RPBE)"}, "reaction_energy_eV": {"rev-vdW-DF2": 0.53, "r²SCAN+rVV10": 0.58, "optB88-vdW": 0.56, "RPBE": 0.51, "range": "0.07 eV, 13% of their mean size (0.05 eV without RPBE)", "signs": "agree"}, "rates": {"about": "By transition-state theory, at kT/h over the highest in free energy of the top and the two sides, with no tunnelling, diffusion or count of equivalent paths. Where two fragments meet, a constant is per site, and is to be multiplied by both coverages. The adsorbate's atoms vibrate harmonically on a rigid slab, with imaginary modes and those under 50 cm⁻¹ raised to that, which understates the entropy of what is loosely bound.", "°C": [200, 300, 400], "forward": {"rev-vdW-DF2_zero_point_change_to_the_top_eV": -0.15, "rev-vdW-DF2_prefactor_over_the_top_at_300_°C_per_s": "1.3e+13", "log10_rate_constant_per_s": {"rev-vdW-DF2": [-1.4, 1.2, 3.1], "r²SCAN+rVV10": [-3.0, -0.2, 1.9], "optB88-vdW": [-2.0, 0.7, 2.6], "RPBE": [-1.4, 1.2, 3.0], "range": [1.6, 1.4, 1.2], "range_without_RPBE": [1.6, 1.4, 1.2]}}, "backward": {"rev-vdW-DF2_zero_point_change_to_the_top_eV": -0.14, "rev-vdW-DF2_prefactor_over_the_top_at_300_°C_per_s": "4.7e+12", "log10_rate_constant_per_s": {"rev-vdW-DF2": [3.7, 5.3, 6.4], "r²SCAN+rVV10": [2.7, 4.4, 5.7], "optB88-vdW": [3.4, 5.1, 6.2], "RPBE": [3.5, 5.1, 6.2], "range": [1.0, 0.9, 0.7], "range_without_RPBE": [1.0, 0.9, 0.7]}}}, "in_rev-vdW-DF2": {"apart": {"cyclo[C(CC)CHCHC(CH)CHCH]*": "C to 3 Ru (×3); C to 1 Ru (×6)", "O*": "O to 3 Ru", "cyclo[C(C)CHCHC(CC)CHCH]*": "C to 3 Ru (×3); C to 1 Ru (×6)", "OH*": "O to 3 Ru"}, "along_the_path": {"before": {"eV_against_the_top_on_the_structures_mesh": -1.28, "parting_C9–H10_Å": 1.12, "forming_H10–O15_Å": 3.01, "bonded": "C to 3 Ru (×2); C to 2 Ru; C to 1 Ru (×6); O to 3 Ru"}, "top": {"eV_against_the_top_on_the_structures_mesh": 0.0, "parting_C9–H10_Å": 1.45, "forming_H10–O15_Å": 1.27, "bonded": "C to 3 Ru (×3); C to 1 Ru (×6); H to 1 Ru; O to 3 Ru"}, "after": {"eV_against_the_top_on_the_structures_mesh": -0.94, "parting_C9–H10_Å": 4.36, "forming_H10–O15_Å": 0.97, "bonded": "C to 3 Ru (×3); C to 1 Ru (×6); O to 3 Ru"}}, "at_the_top": {"bonds_to_the_slab_Å": {"C1–Ru(s)": [2.01, 2.15, 2.17], "C2–Ru(s)": [2.17, 2.25, 2.45], "C3–Ru(s)": [2.24], "C4–Ru(s)": [2.27], "C6–Ru(s)": [2.24], "C8–Ru(s)": [2.18], "C9–Ru(s)": [2.1, 2.14, 2.15], "H10–Ru(s)": [2.0], "C11–Ru(s)": [2.28], "C13–Ru(s)": [2.24], "O15–Ru(s)": [2.04, 2.17, 2.19]}, "own_bonds_Å": {"C1–C2": 1.37, "C2–C3": 1.46, "C3–C4": 1.47, "C4–C6": 1.42, "C6–C8": 1.48, "C8–C9": 1.47, "C8–C11": 1.45, "C3–C13": 1.44, "C11–C13": 1.47}, "bader_charge_e": -2.07, "bader_charges_e": {"C1": -0.41, "C2": -0.35, "C3": -0.02, "C4": -0.1, "C6": -0.1, "C8": -0.05, "C9": -0.59, "C11": -0.1, "C13": -0.1, "O15": -0.93}, "work_function_eV": {"clean": 5.29, "with_it": 4.83}, "d_band_centre_of_the_bonded_atoms_when_clean_eV": -1.46, "largest_move_of_a_slab_atom_Å": 0.15, "wavenumbers_cm-1": "1576i 149 173 212 268 285 312 316 324 339 412 425 446 458 483 499 522 527 555 591 623 687 758 764 791 814 832 886 939 994 1040 1095 1138 1208 1247 1289 1308 1341 1371 1408 1449 3060 3062 3070 3072", "structure_Å": "C1 0.00 0.00 1.45; C2 0.04 1.35 1.66; C3 -0.59 2.59 2.11; C4 -2.05 2.64 2.24; H5 -2.56 1.75 2.61; C6 -2.74 3.88 2.23; H7 -3.76 3.94 2.61; C8 -2.01 5.16 2.07; C9 -2.70 6.29 1.44; H10 -4.10 6.44 1.77; C11 -0.57 5.11 2.20; H12 -0.03 6.00 2.54; C13 0.14 3.83 2.21; H14 1.18 3.81 2.57; O15 -5.33 6.48 1.46; Ru(s) -1.36 0.80 -0.02; Ru(s) 0.07 -1.51 0.12; Ru(s) 1.49 0.86 0.12; Ru(s) 0.08 3.20 0.06; Ru(s) -2.69 3.15 0.11; Ru(s) -1.25 5.51 0.06; Ru(s) -4.06 5.49 0.00; Ru(s) -2.61 7.92 0.12; Ru(s) -6.72 5.53 0.05; Ru(s) -5.39 7.96 0.06"}}, "notes": ["Whatever has over nine atoms other than H is in a wider cell than the rest. Each energy is taken against its own cell's clean slab."], "run_times": ["a search for a fragment's poses with the learned potential PET-MAD (114 atoms): 979 s on 16 vCPUs (AMD EPYC).", "a search for a step's saddles with the learned potential PET-MAD (115 atoms): 1,669 s on 16 vCPUs (AMD EPYC).", "rev-vdW-DF2 search for a saddle and its ends in our DFT code, with the learned potential PET-MAD choosing the steps, 2 runs (115 atoms): 1,261 to 1,808 s each on 16 vCPUs (AMD EPYC).", "rev-vdW-DF2 relaxation of a slab in our DFT code (100 atoms): 82 s on 16 vCPUs (AMD EPYC).", "rev-vdW-DF2 single point on a slab in our DFT code, with a search for lower electronic states, 3 runs (100 to 115 atoms): 38 to 937 s each on 16 vCPUs (AMD EPYC).", "r²SCAN+rVV10 single point on a slab in our DFT code, with a search for lower electronic states, 2 runs (100 to 115 atoms): 295 to 466 s each on 16 vCPUs (AMD EPYC).", "optB88-vdW single point on a slab in our DFT code, with a search for lower electronic states, 2 runs (100 to 115 atoms): 97 to 147 s each on 16 vCPUs (AMD EPYC).", "RPBE single point on a slab in our DFT code, with a search for lower electronic states, 2 runs (100 to 115 atoms): 71 to 122 s each on 16 vCPUs (AMD EPYC).", "searches for saddles and their ends with a learned potential, and not DFT (115 atoms): 16 s on one shared H100.", "rev-vdW-DF2 force constants of an adsorbate by finite differences in our DFT code, 3 runs (115 atoms): 1,138 to 1,408 s each on 16 vCPUs (AMD EPYC)."]}